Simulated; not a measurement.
{"formula": "Tb5Ru19P12", "space_group": "P-62m", "property": "Mössbauer parameters", "of": {"nucleus": "99Ru"}, "method": {"name": "r²SCAN", "program": "our DFT code", "known_error": "In our tests its isomer shifts missed 11 measured ones by 0.06 mm/s on average, of a range of 1.9."}, "notes": ["The parameters are for atoms at rest. Velocities are for the γ ray of 89.4 keV. The coupling is eQVzz, for the excited level's tabulated quadrupole moment Q of +231 mb (Stone, IAEA, INDC(NDS)-0833, 2021). A site's number counts its element's sites in the structure's order.", "The isomer shift is against Ru metal, from the density at the nucleus by a straight line that is fitted to the measured shifts of 11 sites. Four of those are complex ions, which we calculated in salts of our own choice. We haven't compared this nucleus's calculated couplings with measured ones. Any hyperfine field from the 4f moments of Tb is left out.", "The remaining notes are on the crystal's structure and ground state.", "Tb is calculated as trivalent, with its 4f electrons held in the core, so their moment and levels are left out. Its PAW file is pslibrary's, regenerated with an added f projector that was set by agreement with VASP."], "structure": {"cell": {"a": 12.452, "c": 3.966}, "sites": [["Tb", "2c", "1/3", "2/3", 0], ["Tb", "3g", 0.1838, 0, 0.5], ["Ru", "1a", 0, 0, 0], ["Ru", "3f", 0.5548, 0, 0], ["Ru", "3g", 0.7169, 0, 0.5], ["Ru", "6j", 0.185, 0.8076, 0], ["Ru", "6k", 0.1254, 0.4922, 0.5], ["P", "3f", 0.3735, 0, 0], ["P", "3f", 0.8147, 0, 0], ["P", "6k", 0.1716, 0.6946, 0.5]], "relaxed_in": "r²SCAN", "starting_structure": "a calculated one from the Materials Project"}, "values": {"sites": {"Ru1": {"isomer_shift_mm_per_s": -0.07, "quadrupole_coupling_mm_per_s": 1.19, "Vzz_1e21_V_per_m2": 15.4, "asymmetry": 0, "Vzz_axis": "along c"}, "Ru2": {"isomer_shift_mm_per_s": -0.64, "quadrupole_coupling_mm_per_s": -0.7, "Vzz_1e21_V_per_m2": -8.98, "asymmetry": 0.68, "Vzz_axis": "at right angles to c (towards a neighbouring P)"}, "Ru3": {"isomer_shift_mm_per_s": -0.29, "quadrupole_coupling_mm_per_s": 0.35, "Vzz_1e21_V_per_m2": 4.49, "asymmetry": 0.39, "Vzz_axis": "at right angles to c"}, "Ru4": {"isomer_shift_mm_per_s": -0.37, "quadrupole_coupling_mm_per_s": 0.42, "Vzz_1e21_V_per_m2": 5.37, "asymmetry": 0.03, "Vzz_axis": "at right angles to c"}, "Ru5": {"isomer_shift_mm_per_s": -0.39, "quadrupole_coupling_mm_per_s": 0.26, "Vzz_1e21_V_per_m2": 3.37, "asymmetry": 0.55, "Vzz_axis": "at right angles to c"}}, "mean_isomer_shift_mm_per_s": -0.39}, "ground_state": {"method": "r²SCAN", "program": "our DFT code", "energy_above_hull_meV_per_atom": 0, "magnetic_order_without_4f_moments": "none"}, "notes_on_the_results": {"notes": ["By Löwdin's projections, Ru1's d orbitals hold 7.65 electrons, and dxy + dx²−y² − (dxz + dyz)/2 − dz² is −0.23, with z along the axis of Vzz; Ru2's d orbitals hold 7.40 electrons, and dxy + dx²−y² − (dxz + dyz)/2 − dz² is −0.01, with z along the axis of Vzz; Ru4's d orbitals hold 7.49 electrons, and dxy + dx²−y² − (dxz + dyz)/2 − dz² is −0.13, with z along the axis of Vzz. These counts move charge from anions to cations, so they compare only between sites with like neighbours, and to about 0.03 electron. A positive imbalance makes Vzz more positive, but uneven p orbitals, which aren't counted, often outweigh it."]}, "run_times": {"this_property": ["Our DFT code, r²SCAN single point with electric field gradients, 2 runs (36 atoms): 56 s (325 k-points) and 56 s (176 k-points) on 16 vCPUs (AMD EPYC).", "Our DFT code, r²SCAN single point (36 atoms, 208 k-points): 85 s on 16 vCPUs (AMD EPYC).", "Together these used 53 vCPU-minutes."]}}